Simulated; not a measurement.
{"formula": "PbP6N12H4", "space_group": "Fmm2", "property": "relaxed structure and formation energy", "method": {"name": "r²SCAN", "program": "our DFT code", "known_error": "On compounds other than oxides and halides in our tests, it missed measured formation enthalpies by 0.06 eV per atom and volumes by 1.6% on average. Its competing phases and elements may have used any of our builds. Put on one zero, their energies agreed within 0.13 meV per atom in nine of ten, but about one magnetic run in fifty ended in another state."}, "notes": ["A learned potential took the relaxation's first steps, and DFT finished it. No distortion of lower symmetry was looked for, except any that an order of spins or orbitals brings, so the crystal may be unstable against one.", "The values with spin–orbit coupling rest on a further run, with no atom moved. All the others leave it out. In our tests on six compounds, our DFT code and VASP differed by 0.01 eV per atom on average in the coupling's effect on the formation energy.", "The hull is built from a list of measured and predicted phases of these elements, in the same method. Most of those were relaxed by a learned potential and then loosely by DFT, which in a few left the potential's cell as it was.", "Without spin–orbit coupling, which lowers free atoms of Tl, Pb, Bi and Po, the cohesive energy is too high.", "A label such as P1 counts that element's sites, in the structure's order.", "The formation energy is relative to fcc Pb, black P (measured enthalpies usually start from red P or else from white P, which lies higher), N₂ molecules and H₂ molecules.", "Our list of phases has no other structure of this formula, so none was compared.", "The gap in r²SCAN is typically 20 to 30% too narrow, by our tests.", "With spin–orbit coupling a gap in r²SCAN is usually too narrow, so it needn't be nearer the real one than the gap without."], "structure": {"cell": {"a": 8.708, "b": 23.028, "c": 4.949}, "sites": [["Pb", "4a", 0, 0, 0.002], ["P", "8c", 0, 0.2145, 0.4437], ["P", "16e", 0.1633, 0.0984, 0.4918], ["N", "8c", 0, 0.0727, 0.5809], ["N", "8c", 0, 0.2285, 0.125], ["N", "16e", 0.148, 0.1717, 0.5187], ["N", "16e", 0.1993, 0.0788, 0.1858], ["H", "16e", 0.2475, 0.1916, 0.0072]], "relaxed_in": "r²SCAN", "before_relaxation": {"source": "a guess, made by putting other elements into another crystal's structure, and relaxing or resizing it with learned potentials", "space_group": "Fmm2", "cell": {"a": 8.69, "b": 23.047, "c": 4.94}, "sites": [["Pb", "4a", 0, 0, 0], ["P", "8c", 0, 0.2146, 0.4437], ["P", "16e", 0.1633, 0.0987, 0.4929], ["N", "8c", 0, 0.0731, 0.5839], ["N", "8c", 0, 0.2282, 0.1241], ["N", "16e", 0.1484, 0.172, 0.5215], ["N", "16e", 0.198, 0.0794, 0.1854], ["H", "16e", 0.2469, 0.1916, 0.0038]]}}, "values": {"formation_energy_eV_per_atom": -0.49, "energy_above_hull_meV_per_atom": 0, "cohesive_energy_eV_per_atom": 4.4, "band_gap_eV": 4.24, "gap_is_direct": false, "least_direct_gap_eV": 4.38, "density_g_per_cm3": 3.78, "volume_Å3_per_atom": 10.79, "magnetic_order": "none", "formation_energy_with_spin_orbit_eV_per_atom": -0.475, "band_gap_with_spin_orbit_eV": 3.52, "least_direct_gap_with_spin_orbit_eV": 3.66, "dimensions_of_bonding": 3, "is_polar": true, "nearest_neighbours_Å": {"N–H": 1.02, "P–N": 1.59, "Pb–N": 2.67}, "neighbours": {"Pb": "6 N at 2.67 Å [PbN₆ trigonal prism]", "P1 and P2": "4 N at 1.59 to 1.70 Å", "N1 and N4": "2 P at 1.60 to 1.61 Å (125 to 129° apart) and 1 Pb at 2.67 Å", "N2": "2 P at 1.59 and 1.61 Å (136° apart)", "N3": "1 H at 1.02 Å and 2 P at 1.67 and 1.70 Å (P–N–P 129°)", "H": "1 N at 1.02 Å, facing 1 N at 2.39 Å (N–H···N 162°)"}, "lowest_mixture_of_other_formulas": [{"formula": "PN2H", "space_group": "P2_12_12_1", "share_of_atoms": 0.696, "formation_energy_eV_per_atom": -0.476, "structure_is_from": "the Materials Project"}, {"formula": "P3N5", "space_group": "C2/c", "share_of_atoms": 0.232, "formation_energy_eV_per_atom": -0.421, "structure_is_from": "the Materials Project"}, {"formula": "Pb", "share_of_atoms": 0.043}, {"formula": "N2", "space_group": "Pa-3", "share_of_atoms": 0.029, "formation_energy_eV_per_atom": -0.016, "structure_is_from": "the Materials Project"}], "energy_above_that_mixture_meV_per_atom": -60}, "notes_on_the_results": {"notes": ["Through its 6 N, Pb shares corners with 12 P. Through its 4 N, P1 shares corners with 4 P (P–N–P 129 to 136°). Through its 4 N, P2 shares corners with 3 Pb and 4 P (P–N–P 125 to 129°).", "The relaxed crystal is itself among the listed phases, one built by analogy with a form of SrP₆N₁₂H₄.", "No moments survive from a start with parallel spins.", "The band gap is indirect, from Γ to the zone-boundary point k = (1, 1, 0). The least direct gap lies at the zone-boundary point k = (0, 1, 0). Here k is in the reciprocal axes of the conventional cell."]}, "run_times": {"relaxation_and_ground_state": ["The learned potential PET-MAD, first guess at the structure, which DFT may not use (23 atoms): 17 s on 4 vCPUs (Intel Xeon).", "Our DFT code, r²SCAN single point, 2 runs (23 atoms, 36 k-points): 13 s and 25 s (spin-polarised) on 4 vCPUs (AMD EPYC).", "Our DFT code, r²SCAN relaxation, 2 runs (23 atoms): 10 s (36 k-points, 8 steps) and 11 s (243 k-points, 2 steps) on 16 vCPUs (AMD EPYC).", "Our DFT code, r²SCAN single point with band energies (23 atoms, 36 k-points, bands at 73 k-points): 10 s on 16 vCPUs (AMD EPYC).", "Our DFT code, r²SCAN single point with band energies, 2 runs (23 atoms, 36 k-points): 19 s (bands at 17 k-points) and 25 s (bands at 28 k-points) on 4 vCPUs.", "Our DFT code, r²SCAN+SOC single point with band energies, 2 runs (23 atoms, 36 k-points): 16 s (with a search for the band edges over many further k-points) and 36 s (bands at 10 k-points) on 16 vCPUs.", "Together these used 29 vCPU-minutes."]}}